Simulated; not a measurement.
{"formula": "BaMgBiF", "space_group": "P4/nmm", "property": "band gap under pressure", "method": {"name": "r²SCAN+rVV10, from cells of slightly less and more volume with the shape and atoms relaxed, at 0 K", "program": "dft", "known_error": "In our tests of r²SCAN on nine mostly stiff crystals without moments, the gap's dE/d ln V was on average 1.0 eV from the measured one and its dE/dP 7 meV per GPa, though a soft crystal's error per GPa can be many times that."}, "notes": ["The slopes leave out spin–orbit coupling, which can change them.", "The remaining notes are on the crystal's structure and ground state.", "Without spin–orbit coupling, the gap in r²SCAN+rVV10 of a compound of Pb, Bi or Po can be far wider than the real one, as it is in PbTe and Bi₂Te₃.", "With spin–orbit coupling a gap in r²SCAN+rVV10 is usually too narrow, so it needn't be nearer the real one than the gap without."], "caution": "Some of these results are doubtful; see the notes after them.", "structure": {"origin_choice": 2, "cell": {"a": 4.656, "c": 9.748}, "sites": [["Ba", "2c", 0.25, 0.25, 0.3655], ["Mg", "2a", 0.75, 0.25, 0], ["Bi", "2c", 0.25, 0.25, 0.8156], ["F", "2b", 0.75, 0.25, 0.5]], "relaxed_in": "r²SCAN+rVV10", "starting_structure": "a calculated one, made by putting other elements into a structure from the Materials Project or the Crystallography Open Database and relaxing it with the learned potential PET-OMat"}, "values": {"gap_slope_with_pressure_meV_per_GPa": 1.3, "gap_slope_with_log_volume_eV": -0.05, "least_direct_gap_slope_with_log_volume_eV": -0.05, "hydrostatic_bulk_modulus_GPa": 40.7}, "ground_state": {"method": "r²SCAN+rVV10", "program": "dft", "energy_above_hull_meV_per_atom": 0, "band_gap_eV": 1.35, "band_gap_with_spin_orbit_eV": 0.79, "magnetic_order": "none"}, "notes_on_the_results": {"notes": ["With 2% less and more volume (steps of 0.02 in ln V), and the shape and atoms relaxed, the pressure changes by +0.85 and −0.78 GPa, which is a bulk modulus of 40.7 GPa. Each 1% of volume changes a by 0.22% and c by 0.55%.", "The r²SCAN+rVV10 gap changes by +1 meV when squeezed and by −1 meV when stretched, so dE/d ln V is −0.05 eV and dE/dP is 1.3 meV per GPa.", "The gap stays direct, so the least direct gap has nearly the same slope.", "A slope of under 1 eV in the volume is within the method's error, so even its sign is unsure."]}, "run_times": {"this_property": ["r²SCAN+rVV10 relaxation in a fixed cell, 5 runs (8 atoms, 192 k-points): from 7 s (2 steps) to 9 s (3 steps) on 16 vCPUs (AMD EPYC), summing to 41 s.", "r²SCAN+rVV10 single point with band energies, 3 runs (8 atoms, 75 k-points, bands at 30 k-points): 8 to 11 s each on 4 vCPUs (AMD EPYC), summing to 29 s.", "Together these used 13 vCPU-minutes."]}}